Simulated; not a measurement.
{"series": "Ions by the loss of Me from SnMe2(NH2)ₙ, in the gas", "what_changes": "the number of NH2 ligands, n", "about": "These values are gathered from the members' own records, and the series may have further members that aren't given here. A pair of members is compared in the methods that have both. The methods disagree on it if two put it in opposite orders, each by more than any stated margin, and it's otherwise too close to tell if one is within that margin. Signs are counted likewise. A percentage is null where the mean size is within the margin. Agreement between methods doesn't show that they're right.", "quantities": [{"quantity": "the threshold at 0 K of dissociative attachment, with the electron on what is lost, in eV", "methods_and_checks": ["A threshold is the least energy that an electron has to bring for the parts at rest, with no barrier or resonance calculated, and a negative one means that the step gives out energy. Single points in PySCF, in a triple-zeta basis with diffuse functions (quadruple zeta for CCSD(T)), on ωB97X-D3(BJ) structures, with a shared spin–orbit shift and, unless the value is vertical, zero-point energy. A member may never have been made. Each ion has the lowest form that any start reached. Other isomers weren't searched for, and may lie lower. Thresholds of attachment aren't checked against measurements."], "members": [{"member": "e⁻ + SnMe2 → SnMe + CH3⁻", "ωB97M-V": 2.31, "PBE0-D3(BJ)": 2.37, "r²SCAN-D4": 2.29, "B2GP-PLYP-D3(BJ)": 2.36, "CCSD(T)": 2.31}, {"member": "e⁻ + SnMe2(NH2) → SnMe(NH2) + CH3⁻", "ωB97M-V": 1.18, "PBE0-D3(BJ)": 1.34, "r²SCAN-D4": 1.31, "B2GP-PLYP-D3(BJ)": 1.18, "CCSD(T)": 1.14}, {"member": "e⁻ + SnMe2(NH2)2 → SnMe(NH2)2 + CH3⁻", "ωB97M-V": 2.8, "PBE0-D3(BJ)": 2.79, "r²SCAN-D4": 2.61, "B2GP-PLYP-D3(BJ)": 2.82, "CCSD(T)": 2.83}], "agreement": {"margin": 0.05, "all methods": {"on_each_member's_sign": {"agree": 3, "disagree": 0}, "on_each_pair's_order": {"agree": 3, "disagree": 0}}, "PBE0-D3(BJ) against ωB97M-V": {"on_each_member's_sign": {"agree": 3, "disagree": 0}, "on_each_pair's_order": {"agree": 3, "disagree": 0}, "mean_difference": 0.07, "mean_absolute_difference_as_percent_of_the_mean_size": 3.7, "mean_absolute_difference_in_changes_between_members_as_percent_of_their_mean_size": 10.5}, "r²SCAN-D4 against ωB97M-V": {"on_each_member's_sign": {"agree": 3, "disagree": 0}, "on_each_pair's_order": {"agree": 3, "disagree": 0}, "mean_difference": -0.0267, "mean_absolute_difference_as_percent_of_the_mean_size": 5.4, "mean_absolute_difference_in_changes_between_members_as_percent_of_their_mean_size": 19.8}, "B2GP-PLYP-D3(BJ) against ωB97M-V": {"on_each_member's_sign": {"agree": 3, "disagree": 0}, "on_each_pair's_order": {"agree": 3, "disagree": 0}, "mean_difference": 0.0233, "mean_absolute_difference_as_percent_of_the_mean_size": 1.1, "mean_absolute_difference_in_changes_between_members_as_percent_of_their_mean_size": 3.1}, "CCSD(T) against ωB97M-V": {"on_each_member's_sign": {"agree": 3, "disagree": 0}, "on_each_pair's_order": {"agree": 3, "disagree": 0}, "mean_difference": -0.00333, "mean_absolute_difference_as_percent_of_the_mean_size": 1.1, "mean_absolute_difference_in_changes_between_members_as_percent_of_their_mean_size": 4.3}}}, {"quantity": "the threshold at 0 K of dissociative ionisation, in eV", "methods_and_checks": ["A threshold is the least energy that an electron has to bring for the parts at rest, with no barrier or resonance calculated, and a negative one means that the step gives out energy. Single points in PySCF, in a triple-zeta basis with diffuse functions (quadruple zeta for CCSD(T)), on ωB97X-D3(BJ) structures, with a shared spin–orbit shift and, unless the value is vertical, zero-point energy. A member may never have been made. Each ion has the lowest form that any start reached. Other isomers weren't searched for, and may lie lower. The check that follows covers only the members that are marked as within it. On 16 measured thresholds of dissociative ionisation (of halomethanes, three hydrides and three carbonyls), ωB97M-V is off by a mean of 0.25 eV (2.1%), which passes the limit of 3% that was set beforehand, as do its trends."], "members": [{"member": "e⁻ + SnMe2 → SnMe⁺ + CH3 + 2 e⁻", "ωB97M-V": 9.09, "PBE0-D3(BJ)": 9.08, "r²SCAN-D4": 9.03, "B2GP-PLYP-D3(BJ)": 9.04, "CCSD(T)": 9.14}, {"member": "e⁻ + SnMe2(NH2) → SnMe(NH2)⁺ + CH3 + 2 e⁻", "ωB97M-V": 9.24, "PBE0-D3(BJ)": 9.17, "r²SCAN-D4": 9.06, "B2GP-PLYP-D3(BJ)": 9.13, "CCSD(T)": 9.27}, {"member": "e⁻ + SnMe2(NH2)2 → SnMe(NH2)2⁺ + CH3 + 2 e⁻", "ωB97M-V": 9.14, "PBE0-D3(BJ)": 9.03, "r²SCAN-D4": 8.92, "B2GP-PLYP-D3(BJ)": 9.04, "CCSD(T)": 9.19}], "agreement": {"margin": 0.05, "all methods": {"on_each_member's_sign": {"agree": 3, "disagree": 0}, "on_each_pair's_order": {"agree": 1, "disagree": 0, "too_close_to_tell": 2}}, "PBE0-D3(BJ) against ωB97M-V": {"on_each_member's_sign": {"agree": 3, "disagree": 0}, "on_each_pair's_order": {"agree": 2, "disagree": 0, "too_close_to_tell": 1}, "mean_difference": -0.0633, "mean_absolute_difference_as_percent_of_the_mean_size": 0.7, "mean_absolute_difference_in_changes_between_members_as_percent_of_their_mean_size": 66.7}, "r²SCAN-D4 against ωB97M-V": {"on_each_member's_sign": {"agree": 3, "disagree": 0}, "on_each_pair's_order": {"agree": 1, "disagree": 0, "too_close_to_tell": 2}, "mean_difference": -0.153, "mean_absolute_difference_as_percent_of_the_mean_size": 1.7, "mean_absolute_difference_in_changes_between_members_as_percent_of_their_mean_size": 106.7}, "B2GP-PLYP-D3(BJ) against ωB97M-V": {"on_each_member's_sign": {"agree": 3, "disagree": 0}, "on_each_pair's_order": {"agree": 2, "disagree": 0, "too_close_to_tell": 1}, "mean_difference": -0.0867, "mean_absolute_difference_as_percent_of_the_mean_size": 0.9, "mean_absolute_difference_in_changes_between_members_as_percent_of_their_mean_size": 40.0}, "CCSD(T) against ωB97M-V": {"on_each_member's_sign": {"agree": 3, "disagree": 0}, "on_each_pair's_order": {"agree": 2, "disagree": 0, "too_close_to_tell": 1}, "mean_difference": 0.0433, "mean_absolute_difference_as_percent_of_the_mean_size": 0.5, "mean_absolute_difference_in_changes_between_members_as_percent_of_their_mean_size": 13.3}}}, {"quantity": "the threshold at 0 K of dissociative attachment, with the electron on what remains, in eV", "methods_and_checks": ["A threshold is the least energy that an electron has to bring for the parts at rest, with no barrier or resonance calculated, and a negative one means that the step gives out energy. Single points in PySCF, in a triple-zeta basis with diffuse functions (quadruple zeta for CCSD(T)), on ωB97X-D3(BJ) structures, with a shared spin–orbit shift and, unless the value is vertical, zero-point energy. A member may never have been made. Each ion has the lowest form that any start reached. Other isomers weren't searched for, and may lie lower. Thresholds of attachment aren't checked against measurements."], "members": [{"member": "e⁻ + SnMe2 → SnMe⁻ + CH3", "ωB97M-V": 1.54, "PBE0-D3(BJ)": 1.36, "r²SCAN-D4": 1.12, "B2GP-PLYP-D3(BJ)": 1.47, "CCSD(T)": 1.44}, {"member": "e⁻ + SnMe2(NH2) → SnMe(NH2)⁻ + CH3", "ωB97M-V": 0.92, "PBE0-D3(BJ)": 0.88, "r²SCAN-D4": 0.72, "B2GP-PLYP-D3(BJ)": 0.84, "CCSD(T)": 0.83}, {"member": "e⁻ + SnMe2(NH2)2 → SnMe(NH2)2⁻ + CH3", "ωB97M-V": 1.04, "PBE0-D3(BJ)": 1.04, "r²SCAN-D4": 0.8, "B2GP-PLYP-D3(BJ)": 0.96, "CCSD(T)": 1.0}], "agreement": {"margin": 0.05, "all methods": {"on_each_member's_sign": {"agree": 3, "disagree": 0}, "on_each_pair's_order": {"agree": 3, "disagree": 0}}, "PBE0-D3(BJ) against ωB97M-V": {"on_each_member's_sign": {"agree": 3, "disagree": 0}, "on_each_pair's_order": {"agree": 3, "disagree": 0}, "mean_difference": -0.0733, "mean_absolute_difference_as_percent_of_the_mean_size": 6.3, "mean_absolute_difference_in_changes_between_members_as_percent_of_their_mean_size": 29.0}, "r²SCAN-D4 against ωB97M-V": {"on_each_member's_sign": {"agree": 3, "disagree": 0}, "on_each_pair's_order": {"agree": 3, "disagree": 0}, "mean_difference": -0.287, "mean_absolute_difference_as_percent_of_the_mean_size": 24.6, "mean_absolute_difference_in_changes_between_members_as_percent_of_their_mean_size": 35.5}, "B2GP-PLYP-D3(BJ) against ωB97M-V": {"on_each_member's_sign": {"agree": 3, "disagree": 0}, "on_each_pair's_order": {"agree": 3, "disagree": 0}, "mean_difference": -0.0767, "mean_absolute_difference_as_percent_of_the_mean_size": 6.6, "mean_absolute_difference_in_changes_between_members_as_percent_of_their_mean_size": 1.6}, "CCSD(T) against ωB97M-V": {"on_each_member's_sign": {"agree": 3, "disagree": 0}, "on_each_pair's_order": {"agree": 3, "disagree": 0}, "mean_difference": -0.0767, "mean_absolute_difference_as_percent_of_the_mean_size": 6.6, "mean_absolute_difference_in_changes_between_members_as_percent_of_their_mean_size": 9.7}}}]}